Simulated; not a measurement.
{"formula": "Ta4WS8", "space_group": "P6_3/mmc", "property": "relaxed structure and formation energy", "method": {"name": "r²SCAN", "program": "our DFT code", "known_error": "On compounds other than oxides and halides in our tests, it missed measured formation enthalpies by 0.06 eV per atom and volumes by 1.6% on average. Its competing phases and elements may have used any of our builds. Put on one zero, their energies agreed within 0.13 meV per atom in nine of ten, but about one magnetic run in fifty ended in another state."}, "notes": ["A learned potential took the relaxation's first steps, and DFT finished it. No distortion of lower symmetry was looked for, except any that an order of spins or orbitals brings, so the crystal may be unstable against one.", "The values with spin–orbit coupling rest on a further run, with no atom moved and the spins started along c. All the others leave it out. In our tests on six compounds, our DFT code and VASP differed by 0.01 eV per atom on average in the coupling's effect on the formation energy.", "The hull is built from a list of measured and predicted phases of these elements, in the same method. Most of those were relaxed by a learned potential and then loosely by DFT, which in a few left the potential's cell as it was.", "In our tests the cohesive energies of 22 transition metals missed by 0.4 eV per atom on average, and a compound carries its elements' errors in proportion.", "A label such as Ta1 counts that element's sites, in the structure's order.", "The formation energy is relative to bcc Ta, bcc W and orthorhombic S₈.", "Our list of phases has no other structure of this formula, so none was compared.", "The magnetic orders were compared without spin–orbit coupling, which is strong on W, and can change which is lowest.", "r²SCAN can give a metal moments that are too large, or that the real one lacks, and can choose the wrong order."], "caution": "Some of these results are doubtful; see the notes after them.", "structure": {"cell": {"a": 6.642, "c": 12.292}, "sites": [["W", "2a", 0, 0, 0], ["Ta", "2b", 0, 0, 0.25], ["Ta", "6h", 0.4936, 0.9872, 0.25], ["S", "4f", "1/3", "2/3", 0.1196], ["S", "12k", 0.1673, 0.3346, 0.6227]], "relaxed_in": "r²SCAN", "before_relaxation": {"source": "a guess, made by putting other elements into a known structure and scaling its cell", "space_group": "P6_3/mmc", "cell": {"a": 6.655, "c": 12.035}, "sites": [["W", "2a", 0, 0, 0], ["Ta", "2b", 0, 0, 0.25], ["Ta", "6h", 0.4936, 0.9872, 0.25], ["S", "4f", "1/3", "2/3", 0.1179], ["S", "12k", 0.166, 0.332, 0.6206]]}}, "values": {"formation_energy_eV_per_atom": -1.132, "energy_above_hull_meV_per_atom": 27, "cohesive_energy_eV_per_atom": 6.01, "band_gap_eV": 0.0, "states_at_fermi_level_per_eV_per_atom": 0.07, "unenhanced_sommerfeld_coefficient_mJ_per_K2_per_mol_of_atoms": 0.15, "density_g_per_cm3": 8.23, "volume_Å3_per_atom": 18.06, "magnetic_order": "antiferromagnetic", "kind_of_order_is_decided_in_this_method": true, "net_moment_μB_per_formula_unit": 0.0, "formation_energy_with_spin_orbit_eV_per_atom": -1.122, "band_gap_with_spin_orbit_eV": 0.0, "states_at_fermi_level_with_spin_orbit_per_eV_per_atom": 0.1, "dimensions_of_bonding": 3, "is_polar": false, "nearest_neighbours_Å": {"Ta–S": 2.44, "W–S": 2.45}, "neighbours": {"W": "6 S at 2.45 Å and 2 Ta at 3.07 Å [WS₆ octahedron, angles 86 to 94°]", "Ta1": "6 S at 2.48 Å, 2 W at 3.07 Å and 6 Ta at 3.32 Å [TaS₆ trigonal prism]", "Ta2": "6 S (2 at 2.44 and 4 at 2.50 Å) and 6 Ta (2 at 3.19, 2 at 3.32 and 2 at 3.45 Å) [TaS₆ trigonal prism]", "S1": "3 Ta at 2.44 Å", "S2": "1 W at 2.45 Å and 3 Ta (1 at 2.48 and 2 at 2.50 Å)"}, "lowest_mixture_of_other_formulas": [{"formula": "Ta5S8", "space_group": "P6_3/mmc", "share_of_atoms": 0.8, "formation_energy_eV_per_atom": -1.24, "structure_is_by_analogy": true}, {"formula": "WS2", "space_group": "P6_3/mmc", "share_of_atoms": 0.185, "formation_energy_eV_per_atom": -0.907, "structure_is_from": "the Materials Project"}, {"formula": "W", "share_of_atoms": 0.015}], "energy_above_that_mixture_meV_per_atom": 27}, "notes_on_the_results": {"notes": ["The states at the Fermi level are averaged over about 0.1 eV. Its bands overlap so little that this average may be what gives it most of them, so they and the Sommerfeld coefficient are only rough.", "Through its 6 S, W shares faces with 2 Ta, and corners with 12 Ta. Through its 6 S, Ta1 shares faces with 2 W, and edges with 6 Ta. Through its 6 S, Ta2 shares edges with 6 Ta, and corners with 4 W.", "A non-collinear magnetic order, of which none was calculated, is likely to be lower.", "Any gap is under 0.05 eV, as the valence and conduction bands touch or nearly do.", "With spin–orbit coupling it has no gap, as the valence and conduction bands overlap by at least 0.03 eV. Without it there is none, as they overlap by at least 0.02 eV. The two overlaps come from different k-points, so a change in them needn't all be the coupling's.", "Its bands, in r²SCAN, touch or overlap only slightly, and that functional can close a real gap."]}, "run_times": {"relaxation_and_ground_state": ["The learned potential PET-MAD, first guess at the structure, which DFT may not use (26 atoms): 13 s on 4 vCPUs (AMD EPYC).", "Our DFT code, r²SCAN single point, 2 runs (26 atoms): 15 s (32 k-points, spin-polarised) and 20 s (81 k-points, light settings) on 4 vCPUs.", "Our DFT code, r²SCAN single point, 11 runs (spin-polarised): from 8 s (26 atoms, 108 k-points, light settings) to 83 s (52 atoms, 128 k-points) on 16 vCPUs, summing to 5.6 min.", "Our DFT code, r²SCAN relaxation (26 atoms, 108 k-points, spin-polarised, 6 steps): 32 s on 16 vCPUs (Intel Xeon).", "Our DFT code, r²SCAN single point with band energies, 3 runs (52 atoms, 128 k-points, spin-polarised): from 2.0 min (bands at 7 k-points) to 4.2 min (bands at 68 k-points) on 16 vCPUs (Intel Xeon), summing to 8.8 min.", "Our DFT code, r²SCAN single point with density of states (52 atoms, 45 k-points, 360-point k-mesh for the density of states, spin-polarised): 2.2 min on 16 vCPUs (Intel Xeon).", "Our DFT code, r²SCAN+SOC single point with density of states (52 atoms, 45 k-points, 360-point k-mesh for the density of states): 9.5 min on 16 vCPUs (Intel Xeon).", "Our DFT code, r²SCAN+SOC single point with band energies (52 atoms, 45 k-points, bands at 14 k-points): 4.1 min on 16 vCPUs (Intel Xeon).", "Together these used 8.3 vCPU-hours."]}}